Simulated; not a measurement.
{"formula": "Nb3Mo5", "space_group": "Im-3m", "property": "Bader charges", "method": {"name": "r²SCAN, with Bader's analysis of the density", "program": "our DFT code", "known_error": "In our tests on over 100 crystals, our DFT code's and VASP's mean charges of an element differed by 0.01 e in the median, and by about 0.3 e at most, in perchlorates, where our DFT code's match a calculation with all the electrons."}, "notes": ["Sites are numbered by element in the order of the structure's list, and are given only where an element's atoms differ by 0.05 e or more.", "A Bader charge is not an oxidation state: in a salt it's usually smaller, and in an alloy it also counts how the atoms share the space.", "Our own script averages the atoms' charges, and gives any maximum of the density on a bond between two like atoms of a non-metal or metalloid to those atoms.", "Electrons between the atoms, as in an electride, count as an atom's unless the density has a maximum there."], "values": {"mean_charges_e": {"Nb": 0.61, "Mo": -0.37}, "charges_of_unlike_sites_e": {"Mo1": -0.15, "Mo2": -0.42}, "mean_basin_volumes_Å3": {"Nb": 14.7, "Mo": 17.4}}, "structure": {"cell": {"a": 6.4}, "sites": [["Nb", "6b", 0, 0.5, 0.5], ["Mo", "2a", 0, 0, 0], ["Mo", "8c", 0.25, 0.25, 0.25]], "relaxed_in": "r²SCAN", "starting_structure": "a calculated one from the Alexandria database"}, "ground_state": {"method": "r²SCAN", "program": "our DFT code", "energy_above_hull_meV_per_atom": 10, "magnetic_order": "none"}, "run_times": {"this_property": ["Our DFT code, r²SCAN single point with Bader charges (8 atoms, 9×9×9 k-mesh): 14 s on 4 vCPUs (AMD EPYC)."]}}